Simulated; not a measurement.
{"reaction": "SeH(OiPr) → SeH2 + Me2CO", "what": "β-Hydride elimination from OiPr in hydrido(isopropoxo)selenium, in the gas", "ligands": {"OiPr": "isopropoxo"}, "about": "Each species is calculated as one uncharged molecule in vacuum, in its lowest form found, whatever its form in a real solid, liquid or vapour. Molecules are chosen to fill series, and some have never been made.", "series": ["β-Hydride elimination from OiPr in MH(OiPr), in the gas", "β-Hydride elimination from X in SeHX, in the gas"], "method": {"program": "The DFT code, in Gaussian basis sets, with all electrons and scalar relativity (X2C).", "structures": "Shapes, conformers and spins were searched with the learned potential OrbMol-v2. The lowest few of each spin were then relaxed in PBE0-D3(BJ), which also gave the harmonic vibrations. That used x2c-TZVPPall on C and H, and the energies' basis on other atoms.", "energies": "Single points on those structures, each with a search for lower electronic states, in x2c-TZVPPall (quadruple zeta from K on) with added diffuse functions, and with no counterpoise correction. Open shells are unrestricted, and so is a singlet where that lowers it. Each species has the spin that is lowest in ωB97M-V, which is the main method. ωB97M(2) is a double hybrid.", "CCSD(T)": "On restricted Hartree–Fock orbitals, in x2c-TZVPPall, plus MP2's change on going to x2c-QZVPPall with added diffuse functions. Hf to Hg instead have cc-pwCVTZ-PP and cc-pwCVQZ-PP, with core potentials. The valence is correlated, with any shells just under it, and the rest is frozen. It isn't extrapolated to a complete basis.", "thermal_terms": "An ideal gas at 1 bar, of rigid rotors with PBE0-D3(BJ)'s unscaled harmonic vibrations. The entropy of modes under about 100 cm⁻¹ is damped by Grimme's formula. Only one conformer counts, so entropies and free energies of floppy molecules are rough. All the methods share these terms, and the spin–orbit shift.", "charges_and_bond_orders": "Intrinsic charges and spin populations come from the DFT code's own form of intrinsic atomic orbitals, and bond orders are Wiberg–Mayer indices in similar orbitals.", "spin_orbit_coupling": "Only degenerate radicals' first-order lowering is counted, from their PBE0 orbitals, or for a free atom from the DFT code's built-in PBE atom."}, "check_against_measurements": "This kind of step is unchecked, as the check had no such case. On 16 measured enthalpies of reductive elimination (of H2, CH4, SiH4 or a halogen, mostly from groups 13 and 14), ωB97M-V is off by a mean of 11 kJ/mol (3.7%), and passes the marks that were set beforehand.", "check_of_the_search": "Of 139 random reactions that were searched again, with 2.5 times the effort and other random starts, 0 of 263 species and 2 of 32 saddles came out over 4 kJ/mol lower. The largest fall in a barrier was 41 kJ/mol (13%). The reaction enthalpies moved by a mean of 0.1 kJ/mol (0.04%). That leaves out 1 whose repeat hadn't ended.", "products_less_reactants": {"enthalpy_at_298_K_kJ_per_mol": {"ωB97M-V": -55.7, "PBE0-D3(BJ)": -51.5, "r²SCAN-D4": -56.6, "ωB97M(2)": -53.1, "CCSD(T)": -55.9}, "agreement": "The 5 values agree on its sign. They span 5 kJ/mol, or 9% of ωB97M-V's.", "its_parts_kJ_per_mol": {"ωB97M-V electronic energy": -38.8, "spin–orbit shift": 0.0, "PBE0-D3(BJ) zero-point energy": -22.5, "heating to 298 K": 5.6}, "PBE0-D3(BJ)_entropy_at_298_K_J_per_mol_K": 161, "ωB97M-V_Gibbs_energy_at_1_bar_kJ_per_mol": {"298 K": -104, "500 K": -136, "700 K": -167}, "D3(BJ)_dispersion's_part_of_PBE0's_value_kJ_per_mol": 8.8}, "barrier": {"path": "One step, in the reactant's spin, in which a hydrogen moves from the ligand's β carbon to the centre, through a four-membered ring. No other mechanism was searched, and one may be faster.", "no_result": "The learned potential OrbMol-v2 found a saddle point, but neither PBE0-D3(BJ) nor ωB97M-V gave one from it that joins these reactants and products. That doesn't show that there is none."}, "species": [{"species": "SeH(OiPr)", "name": "hydrido(isopropoxo)selenium", "formula": "C3H8OSe", "spin": "singlet", "starts_relaxed": {"by the learned potential": 32, "by DFT, until clearly higher": 3}, "in_PBE0-D3(BJ)": {"bonds_to_the_centre": [{"ligand": "H", "count": 1, "distances_Å": {"Se–H": 1.477}, "bond_order": 0.96, "relaxed_force_constant_N_per_m": 324, "ligand's_intrinsic_charge_e": 0.05}, {"ligand": "OiPr", "count": 1, "distances_Å": {"Se–O": 1.79}, "bond_order": 0.89, "relaxed_force_constant_N_per_m": 348, "ligand's_intrinsic_charge_e": -0.32}], "angles_degrees": {"H–Se–O": [98]}, "centre's_charge_e": {"intrinsic": 0.27, "Bader": 0.58}, "dipole_moment_D": 1.5, "highest_filled_level_eV": -6.7, "orbital_gap_eV": 5.65, "zero_point_energy_kJ_per_mol": 277.7, "entropy_at_298_K_J_per_mol_K": 354, "strongest_harmonic_infrared_bands_[cm⁻¹,km/mol]": [[963, 47], [1144, 68], [1401, 47], [2359, 30], [3133, 54]], "atoms_Å": "Se 0.000 0.000 0.000; H 0.312 1.369 0.458; C -2.947 0.618 -2.648; C -1.545 0.820 -2.118; C -1.100 2.263 -2.190; O -1.581 0.355 -0.761; H -3.240 -0.429 -2.573; H -3.002 0.923 -3.694; H -3.658 1.218 -2.076; H -0.844 0.193 -2.682; H -0.088 2.382 -1.798; H -1.777 2.897 -1.614; H -1.097 2.609 -3.225"}}, {"species": "SeH2", "name": "selenium dihydride", "formula": "H2Se", "spin": "singlet", "starts_relaxed": {"by the learned potential": 8, "by DFT, until clearly higher": 3}, "in_PBE0-D3(BJ)": {"bonds_to_the_centre": [{"ligand": "H", "count": 2, "distances_Å": {"Se–H": 1.464}, "bond_order": 0.99, "relaxed_force_constant_N_per_m": 351, "ligand's_intrinsic_charge_e": 0.09}], "angles_degrees": {"H–Se–H": [91]}, "centre's_charge_e": {"intrinsic": -0.17, "Bader": 0.18}, "dipole_moment_D": 0.64, "highest_filled_level_eV": -7.11, "orbital_gap_eV": 6.62, "zero_point_energy_kJ_per_mol": 35.6, "entropy_at_298_K_J_per_mol_K": 219, "strongest_harmonic_infrared_bands_[cm⁻¹,km/mol]": [[1059, 2], [2441, 8], [2455, 7]], "atoms_Å": "Se 0.000 0.000 0.000; H -1.178 -0.353 -0.796; H -0.634 1.249 0.429"}}, {"species": "Me2CO", "name": "acetone", "formula": "C3H6O", "smiles": "CC(C)=O", "spin": "singlet"}], "run_times": ["search over shapes, conformers and spins, with the learned potential OrbMol-v2, 3 runs (3 to 13 atoms): 10 to 34 s each on 4 vCPUs (AMD EPYC, Intel Xeon).", "PBE0-D3(BJ) relaxations and vibrations, in the DFT code, 3 runs (3 to 13 atoms): 15 to 191 s each on 4 vCPUs (AMD EPYC).", "single points in four functionals, with PBE0's charges and bond orders, in the DFT code, 3 runs (3 to 13 atoms): 9 to 96 s each on 4 vCPUs (AMD EPYC).", "CCSD(T) in a triple-zeta basis, and MP2 in a quadruple-zeta one, in the DFT code (13 atoms): 66 s on 16 vCPUs (AMD EPYC).", "CCSD(T) in a triple-zeta basis, and MP2 in a quadruple-zeta one, in the DFT code (3 atoms): 4 s on 4 vCPUs (AMD EPYC).", "CCSD(T) in a triple-zeta basis, and MP2 in a quadruple-zeta one, in the DFT code (10 atoms): 11 s on 8 vCPUs (AMD EPYC).", "search for the saddle point, with the learned potential OrbMol-v2 (13 atoms): 111 s on 4 vCPUs (Intel Xeon).", "PBE0-D3(BJ) saddle search and vibrations, in the DFT code (13 atoms): 715 s on 4 vCPUs (AMD EPYC).", "ωB97M-V saddle search, relaxations and vibrations, in the DFT code (13 atoms): 602 s on 8 vCPUs (AMD EPYC)."]}